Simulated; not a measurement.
{"formula": "Ag5Au4Al2", "space_group": "P2/m", "property": "orbital make-up of the electronic states", "method": {"name": "r²SCAN, with Löwdin's projections of the states", "program": "our DFT code", "known_error": "In our tests on 61 crystals, our DFT code and VASP agreed within 0.05 eV on a centre and 1 point on a share nine times in ten, but another choice of orbitals often changes a share by 10 to 60% of itself, and typically moves a centre by 0.1 eV, or by 0.3 for an early metal's d and 0.7 for a metal's p."}, "notes": ["Our DFT code projects the states on free atoms' orbitals, made orthogonal by Löwdin's method, and our own script averages over energy, so counts and shares are approximate.", "A shell's centre is the mean energy of the middle 80% of its filled states, over all its element's atoms, and its marks are the means around their 10% and 90% points. Its count includes its share of the bonds, so a formally empty shell has one too.", "Energies are from the Fermi level, and states are counted down to −12 eV, or −17 for Al 3p. A shell may have gaps between its marks, so its centre is a mean and needn't be a level. Weight in a distant band can pull a mark far out, and the centre too.", "Densities of states are of both spins, and are converged to about 5%, except beside narrow peaks and in dips. Those at the Fermi level are averaged over about 0.1 eV, so beside a steep edge they take in its tail.", "These states are calculated without spin–orbit coupling, which would split Au 5d."], "caution": "Some of these results are doubtful; see the notes after them.", "values": {"filled_shells": {"Ag 4d": {"electrons_per_atom": 9.9, "centre_eV": -4.67, "lower_mark_eV": -6.1, "upper_mark_eV": -3.4}, "Au 5d": {"electrons_per_atom": 9.7, "centre_eV": -5.21, "lower_mark_eV": -6.8, "upper_mark_eV": -3.3}, "Al 3p": {"electrons_per_atom": 2.6, "centre_eV": -4.63, "lower_mark_eV": -8.5, "upper_mark_eV": -0.7}}, "states_at_the_fermi_level_per_eV_per_atom": 0.25, "mean_states_per_eV_per_atom_in_ranges_from_the_fermi_level": {"−1.5 to 0 eV": 0.27, "−0.3 to 0 eV": 0.25, "0 to 0.3 eV": 0.27, "0 to 1.5 eV": 0.24}, "shares_at_the_fermi_level_percent": {"Al 3p": 21, "Au 5d": 11, "Ag 4d": 6, "the rest": 62}, "states_at_the_fermi_level_per_eV_per_atom_of_its_element": {"Ag 4d": 0.035, "Au 5d": 0.078, "Al 3p": 0.3}}, "structure": {"cell": {"a": 7.297, "b": 2.887, "c": 9.067, "beta": 94.06}, "sites": [["Ag", "1a", 0, 0, 0], ["Ag", "2m", 0.0328, 0, 0.3277], ["Ag", "2m", 0.3255, 0, 0.8542], ["Au", "2n", 0.2769, 0.5, 0.5659], ["Au", "2n", 0.3057, 0.5, 0.1309], ["Al", "2m", 0.4176, 0, 0.3534]], "relaxed_in": "r²SCAN", "starting_structure": "a calculated one from the Alexandria database"}, "ground_state": {"method": "r²SCAN", "program": "our DFT code", "energy_above_hull_meV_per_atom": 42, "magnetic_order": "none"}, "notes_on_the_results": {"notes": ["Within 1.5 eV of the Fermi level the density of states, per eV and atom and averaged over about 0.1 eV, is highest (0.33) at −1.05 eV. Within 1.5 eV of the Fermi level it is lowest (0.19) at +1.05 eV.", "The rest of the states lies in shells that aren't named, such as most elements' outer s, or in no orbital, as between the atoms. At the Fermi level it is so large that the named shells are a poor description. Most metals' empty p shells aren't projected on, so their neighbours' counts and shares take in part of that weight."]}, "run_times": {"this_property": ["Our DFT code, r²SCAN single point with density of states (11 atoms, 240 k-points, 1,656-point k-mesh for the density of states): 40 s on 16 vCPUs (AMD EPYC)."]}}